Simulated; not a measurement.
{"formula": "NaTlCu2F8", "space_group": "I422", "property": "effective masses", "method": {"name": "r²SCAN without spin–orbit coupling or phonons, as the bare bands' conductivity masses, averaged over each edge's carriers at 300 K", "program": "The DFT code and BoltzTraP2 26.3.1"}, "notes": ["A carrier's mass is the harmonic mean over directions.", "The distance to the next band is the least at one k-point, among the states within 0.1 eV of the edge.", "The moments are held in their order, which a real crystal may have lost at 300 K. Another order, even of nearly the same energy, can halve or double a heavy mass.", "Values are capped at 50 mₑ. A heavier mass is only rough, and the interpolation's noise can make it far too light.", "The remaining notes are on the crystal's structure and ground state.", "r²SCAN can choose the wrong magnetic order, or give one to a crystal that really has none."], "caution": "Some of these results are doubtful; see the notes after them.", "structure": {"cell": {"a": 5.334, "c": 10.201}, "sites": [["Na", "2a", 0, 0, 0], ["Tl", "2b", 0, 0, 0.5], ["Cu", "4d", 0, 0.5, 0.25], ["F", "16k", 0.1737, 0.3109, 0.622]], "relaxed_in": "r²SCAN", "starting_structure": "a calculated one, made by putting other elements into a structure from the Materials Project or the Crystallography Open Database and relaxing it with the learned potential PET-OMat"}, "values": {"electron_mass_mₑ": 12, "electron_masses_by_direction_mₑ": {"in the ab plane": 15, "along c": 8.8}, "electron_density_of_states_mass_mₑ": 6.4, "effective_density_of_conduction_states_at_300_K_per_cm3": 4e+20, "distance_to_the_next_conduction_band_of_its_spin_eV": 0.0, "hole_mass_mₑ": 32, "hole_masses_by_direction_mₑ": {"in the ab plane": 22, "along c": "over 50"}, "hole_density_of_states_mass_mₑ": 16, "effective_density_of_valence_states_at_300_K_per_cm3": 1.6e+21, "distance_to_the_next_valence_band_of_its_spin_eV": 0.0}, "ground_state": {"method": "r²SCAN", "program": "dft", "energy_above_hull_meV_per_atom": 0, "magnetic_order": "antiferromagnetic"}, "notes_on_the_results": {"notes": ["Holes: 21.9 mₑ in the ab plane and 390 along c, with a harmonic mean of 31.9. Their density-of-states mass, with all bands and valleys, is 16.2 mₑ. At the edge's own wavevector, the next band of its spin lies 0.08 eV lower. Among the states within 0.1 eV of the edge, that vertical distance falls to zero.", "The gap of these bands, 2.08 eV, is well under HSE06's, 4.31, but HSE06 can overstate the gaps of such compounds, so either may be the nearer.", "The magnetic cell is twice as large as the crystal's primitive cell. That folds the bands, so the next band can be the same one, brought from another wavevector.", "The remaining notes are on the crystal's structure and ground state.", "Without a U, the gap in r²SCAN of a compound with moments on an open d shell can be several times too narrow."], "on_the_method": {"known_error": "We have no test on magnets or on bands as narrow as its electrons' and holes', whose masses depend strongly on the functional, and whose real carriers often hop as small polarons."}}, "run_times": {"this_property": ["r²SCAN single point with band energies, 6 runs (24 atoms, 128 k-points, spin-polarised): from 9 s (bands at 1 k-point) to 3.3 min (bands at 320 k-points) on 16 vCPUs, summing to 7.2 min.", "BoltzTraP2, band interpolation and Boltzmann transport (24 atoms, 16 bands, 126 irreducible k-points): 5 s on 4 vCPUs (Intel Xeon).", "Together these used 1.9 vCPU-hours."]}}